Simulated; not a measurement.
{"formula": "MgSb4Se7", "space_group": "C2/m", "property": "band gap", "method": {"name": "HSE06, without phonons or spin–orbit coupling, but for the values that name the coupling", "program": "dft"}, "notes": ["The change that spin–orbit coupling makes to the gap is from HSE06 made self-consistent with it.", "In our tests on 16 gaps under 4 eV, HSE06 with the coupling was 0.2 eV narrower than measured on average, and it can be 1 eV narrower in an ionic crystal.", "Coordinates of k are in the reciprocal axes of the conventional cell."], "structure": {"cell": {"a": 13.326, "b": 4.019, "c": 12.478, "beta": 105.13}, "sites": [["Mg", "2a", 0, 0, 0], ["Sb", "4i", 0.1251, 0, 0.4384], ["Sb", "4i", 0.3304, 0, 0.155], ["Se", "2d", 0, 0.5, 0.5], ["Se", "4i", 0.0262, 0, 0.7974], ["Se", "4i", 0.2599, 0, 0.6401], ["Se", "4i", 0.3503, 0, 0.9516]], "relaxed_in": "r²SCAN+rVV10", "starting_structure": "a calculated one, made by putting other elements into a structure from the Materials Project or the Crystallography Open Database and relaxing it with the learned potential PET-OMat"}, "values": {"band_gap_eV": 0.73, "gap_type": "direct", "valence_top_at": "zone-boundary point k = (1, 0, 0)", "conduction_bottom_at": "zone-boundary point k = (1, 0, 0)", "least_direct_gap_eV": 0.73, "band_gap_with_spin_orbit_eV": 0.58, "least_direct_gap_with_spin_orbit_eV": 0.58}, "ground_state": {"method": "r²SCAN+rVV10", "program": "dft", "energy_above_hull_meV_per_atom": 13, "band_gap_eV": 0.53, "band_gap_with_spin_orbit_eV": 0.41, "magnetic_order": "none"}, "notes_on_the_results": {"on_the_method": {"known_error": "In our tests on 27 semiconductors to which it gave under 1 eV, HSE06 missed the measured gap by 0.2 eV on average."}}, "run_times": {"this_property": ["HSE06 single point with band energies, 2 runs (12 atoms): 14 s (15 k-points, bands at 1 k-point) and 1.7 min (60 k-points, bands at 6 k-points) on 16 vCPUs (AMD EPYC).", "HSE06+SOC single point with band energies (12 atoms, 15 k-points, bands at 1 k-point): 85 s on 32 vCPUs (AMD EPYC).", "Together these used 77 vCPU-minutes."]}}